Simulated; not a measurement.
{"formula": "GeSb4Te7", "space_group": "P-3m1", "property": "lattice thermal conductivity", "of": {"temperature_K": 600}, "method": {"name": "the phonons' Boltzmann equation with three-phonon, four-phonon and isotope scattering, and wave-like tunnelling between branches, on forces from r²SCAN+rVV10", "program": "The DFT code, phono3py 4.13 and FourPhonon 1.3, with our own scripts for the force constants", "known_error": "In our tests near 300 K, some in PBEsol, crystals that were too anharmonic for this method or had imaginary modes came out at 0.3 to 4 times the measured value."}, "notes": ["The crystal is taken as perfectly ordered, and any mixing of its elements on one kind of site, as in a solid solution, would usually lower the conductivity, and greatly if their masses differ widely.", "Wavevectors q are in the reciprocal axes of the conventional cell.", "The values leave out spin–orbit coupling.", "The remaining notes are on the crystal's structure and ground state.", "Without spin–orbit coupling, a narrow gap in r²SCAN+rVV10 of a compound of Sb, Te, Hg or Tl can be too wide as well as too narrow.", "With spin–orbit coupling a gap in r²SCAN+rVV10 is usually too narrow, so it needn't be nearer the real one than the gap without."], "caution": "Some of these results are doubtful; see the notes after them.", "values": {"conductivity_W_per_m_K": null}, "structure": {"cell": {"a": 4.27, "c": 24.055}, "sites": [["Ge", "1a", 0, 0, 0], ["Sb", "2d", "1/3", "2/3", 0.1528], ["Sb", "2d", "1/3", "2/3", 0.4176], ["Te", "1b", 0, 0, 0.5], ["Te", "2c", 0, 0, 0.2234], ["Te", "2d", "1/3", "2/3", 0.6533], ["Te", "2d", "1/3", "2/3", 0.9304]], "relaxed_in": "r²SCAN+rVV10", "starting_structure": "a calculated one from the Materials Project"}, "ground_state": {"method": "r²SCAN+rVV10", "program": "dft", "energy_above_hull_meV_per_atom": 2, "magnetic_order": "none"}, "notes_on_the_results": {"notes": ["The conductivity isn't settled, since in displacements as large as thermal motion's at 600 K the cubic forces are 30.3% of the harmonic ones, and we trust force constants of the lattice at rest only up to 30%. The fitted force constants give no imaginary phonon.", "Its phonons' widths are on average 13.5% of their frequencies, where we trust this perturbation theory only up to 8%. Without four-phonon scattering, whose calculated rates are unsure once they are so high, the mean width would be 8.7%. Much of the heat would pass by tunnelling between modes, which this method overestimates in a crystal of weakly bound layers, chains or molecules. The solution itself came to 0.59 W/(m K), as a mean over directions. That and the figures below may be far off, and count as no values. In our tests, crystals that were too anharmonic mostly came out at 0.4 to 0.9 times their measured conductivities, but CuI at 4 times. The force constants were fitted to the forces in 90 randomly displaced supercells, with Born charges found by perturbation theory with r²SCAN.", "By direction, the solution came to 0.73 W/(m K) in the plane of a and b, and 0.31 along c. The lowest isn't settled, since much of it is tunnelling between modes, which this method overestimates across weakly bound layers or chains.", "The heat capacity is 1.30 MJ/(m³ K). In displacements as large as classical thermal motion's, the cubic forces are 30% of the harmonic ones. The strongest bonds set that figure, which says little of a loosely held atom. Over all the modes, most of which carry little heat, the phonons' widths are on average 13.5% of their frequencies, and would be 8.7% without four-phonon scattering. Four-phonon collisions make 21% of the scattering of those that carry the heat.", "Half of the heat is carried by phonons below 35 cm⁻¹, and nine tenths below 118, in a spectrum that reaches 173. Half is carried by free paths of over 2.8 nm, in modes that hold 2.5% of the heat capacity. Half is carried by phonons that are faster than 1.4 km/s, and half by those that live longer than 2.1 ps. These medians follow whichever modes still carry the heat, so more scattering can raise them.", "By frequency, in steps of 20 cm⁻¹ from zero, the shares of the heat are 24, 32, 16, 7, 6, 5 and 7%, with 3% above 140. By branch, counted from the lowest at each wavevector, the first 6 carry 17, 13, 9, 7, 11 and 8%, and the other 30 together 36%.", "These are the 8 modes with the largest shares of the heat on this mesh of 675 wavevectors, each with its number of equivalent wavevectors, its frequency, speed and lifetime, and their joint share: branch 2 at q = (1/15, 0, 0), ×6, 12 cm⁻¹, 2.0 km/s, 16 ps, 4.5%; branch 5 at q = (0, 1/15, 1/3), ×6, 21 cm⁻¹, 2.4 km/s, 11 ps, 3.4%; branch 1 at q = (1/15, 0, 1/3), ×6, 10 cm⁻¹, 1.3 km/s, 32 ps, 2.9%; branch 3 at q = (0, 0, 1/3), ×2, 11 cm⁻¹, 2.3 km/s, 26 ps, 2.5%; branch 1 at q = (0, 1/15, 1/3), ×6, 13 cm⁻¹, 1.9 km/s, 9.9 ps, 1.9%; branch 1 at q = (1/15, 0, 0), ×6, 11 cm⁻¹, 1.8 km/s, 8.6 ps, 1.8%; branch 5 at q = (1/15, 0, 0), ×6, 20 cm⁻¹, 1.7 km/s, 8.5 ps, 1.6%; branch 5 at q = (1/15, 0, 1/3), ×6, 24 cm⁻¹, 2.0 km/s, 6.6 ps, 1.4%. The modes nearest Γ also stand for the longer waves that the mesh misses, so their shares, and those of the lowest frequencies, depend on the mesh. The four-phonon rates are sampled at random, so the lifetime and share of a mode that is scattered mostly that way can be far off.", "It would be 16% higher without four-phonon scattering, the same with one isotope of each element, and 1% lower by relaxation times, which treat every collision as resisting the flow. Tunnelling between modes gives 50% of it, or 0.30 W/(m K), which is left out of the shares of the heat above. Tunnelling isn't calculated again for any figure in grains, with one isotope or without four-phonon scattering. Our own correction for the longest sound waves, which phono3py's mesh samples poorly, gives 4% of the conductivity. In grains of 100 nm, whose walls scatter every phonon, it is 0.56 W/(m K), or 95% as much.", "At 600 K its phonons are strongly damped. Heat then also shifts their frequencies, which is left out, and can change the value by a third or more.", "In its harmonic spectrum, by frozen waves, a mode at Γ or on the zone's boundary is too soft, beside the calculation's noise, to be sure of its frequency or that it's real."]}, "run_times": {"this_property": ["Drawing of randomly displaced supercells: 1 s on 4 vCPUs (AMD EPYC).", "r²SCAN+rVV10 single point, 94 runs: from 18 s (36 atoms, 18 k-points) to 70 s (60 atoms, 32 k-points) on 16 vCPUs, summing to 56 min.", "r²SCAN DFPT permittivity and Born charges with their ground state (12 atoms, 144 k-points, 441-point k-mesh for the density and further k-points of its own for the field's response): 2.5 min on 16 vCPUs (AMD EPYC).", "phono3py and FourPhonon, phonon Boltzmann transport with three-phonon scattering and randomly sampled four-phonon processes, after a fit of force constants to given forces (12 atoms, 675 three-phonon q-points): 5.2 min on 16 vCPUs (AMD EPYC).", "Together these used 17 vCPU-hours."]}}